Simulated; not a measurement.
{"formula": "Cr2Pd9Te", "space_group": "P4/mmm", "property": "orbital make-up of the electronic states", "method": {"name": "r²SCAN, with Löwdin's projections of the states", "program": "our DFT code", "known_error": "In our tests on 61 crystals, our DFT code and VASP agreed within 0.05 eV on a centre and 1 point on a share nine times in ten, but another choice of orbitals often changes a share by 10 to 60% of itself, and typically moves a centre by 0.1 eV, or by 0.3 for an early metal's d and 0.7 for a metal's p."}, "notes": ["Our DFT code projects the states on free atoms' orbitals, made orthogonal by Löwdin's method, and our own script averages over energy, so counts and shares are approximate.", "A shell's centre is the mean energy of the middle 80% of its filled states, over all its element's atoms, and its marks are the means around their 10% and 90% points. Its count includes its share of the bonds, so a formally empty shell has one too.", "Energies are from the Fermi level, and states are counted down to −12 eV, or −17 for Cr 3d, Te 5s and Te 5p. A shell may have gaps between its marks, so its centre is a mean and needn't be a level. Weight in a distant band can pull a mark far out, and the centre too.", "Densities of states are of both spins, and are converged to about 5%, except beside narrow peaks and in dips. Those at the Fermi level are averaged over about 0.1 eV, so beside a steep edge they take in its tail.", "The rest of the states lies in shells that aren't named, such as most elements' outer s, or in no orbital, as between the atoms. Most metals' empty p shells aren't projected on, so their neighbours' counts and shares take in part of that weight.", "These states are calculated without spin–orbit coupling, which would split Te 5p.", "The remaining notes are on the crystal's structure and ground state.", "r²SCAN can give a metal moments that are too large, or that the real one lacks, and can choose the wrong order."], "values": {"filled_shells": {"Cr 3d": {"electrons_per_atom": 4.8, "centre_eV": -1.79, "lower_mark_eV": -4.2, "upper_mark_eV": -0.3}, "Pd 4d": {"electrons_per_atom": 9.3, "centre_eV": -2.76, "lower_mark_eV": -4.6, "upper_mark_eV": -0.8}, "Te 5s": {"electrons_per_atom": 1.8, "centre_eV": -12.4, "lower_mark_eV": -13.6, "upper_mark_eV": -3.2}, "Te 5p": {"electrons_per_atom": 3.8, "centre_eV": -5.32, "lower_mark_eV": -7.0, "upper_mark_eV": -1.1}}, "states_at_the_fermi_level_per_eV_per_atom": 1.17, "mean_states_per_eV_per_atom_in_ranges_from_the_fermi_level": {"−1.5 to 0 eV": 1.29, "−0.3 to 0 eV": 1.32, "0 to 0.3 eV": 0.77, "0 to 1.5 eV": 0.43}, "shares_at_the_fermi_level_percent": {"Pd 4d": 66, "Cr 3d": 22, "Te 5p": 6, "the rest": 7}, "states_at_the_fermi_level_per_eV_per_atom_of_its_element": {"Cr 3d": 1.52, "Pd 4d": 1.03, "Te 5s": 0.057, "Te 5p": 0.82}}, "structure": {"cell": {"a": 3.951, "c": 11.837}, "sites": [["Cr", "2g", 0, 0, 0.3402], ["Pd", "1c", 0.5, 0.5, 0], ["Pd", "2e", 0, 0.5, 0.5], ["Pd", "2h", 0.5, 0.5, 0.3383], ["Pd", "4i", 0, 0.5, 0.1766], ["Te", "1a", 0, 0, 0]], "relaxed_in": "r²SCAN", "starting_structure": "a calculated one from the Alexandria database"}, "ground_state": {"method": "r²SCAN", "program": "our DFT code", "energy_above_hull_meV_per_atom": 37, "magnetic_order": "antiferromagnetic"}, "notes_on_the_results": {"notes": ["Within 1.5 eV of the Fermi level the density of states, per eV and atom and averaged over about 0.1 eV, is highest (1.76) at the lower end of that range. Within 1.5 eV of the Fermi level it is lowest (0.25) at the upper end of that range."]}, "run_times": {"this_property": ["Our DFT code, r²SCAN single point with density of states (24 atoms, 147 k-points, 864-point k-mesh for the density of states, spin-polarised): 2.9 min on 16 vCPUs (AMD EPYC)."]}}